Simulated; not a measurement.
{"formula": "Sn4SbAsTe2", "space_group": "P2/m", "property": "Mössbauer parameters", "of": {"nucleus": "121Sb"}, "method": {"name": "r²SCAN+rVV10", "program": "dft", "known_error": "In our tests its isomer shifts missed 16 measured ones by 0.5 mm/s on average, and its quadrupole couplings missed 83 measured ones of various elements, three of them Sb's, by 10% in the median."}, "notes": ["The parameters are for atoms at rest. Velocities are for the γ ray of 37.13 keV. The coupling is eQVzz, for the ground level's tabulated quadrupole moment Q of −543 mb (Stone, IAEA, INDC(NDS)-0833, 2021).", "The isomer shift is against InSb, from the density at the nucleus by a straight line that is fitted to the measured shifts of 16 sites. In our tests that line put InSb itself at +0.47 mm/s, and not at zero. How well it ranks similar crystals hasn't been tested.", "Spin–orbit coupling is left out, which can move the gradients at and beside Sn, Sb and Te. In our tests it moved some heavy elements' by next to nothing, and Bi's in Bi₂Se₃ by over half."], "caution": "Some of these results are doubtful; see the notes after them.", "values": {"sites": {"Sb": {"isomer_shift_mm_per_s": -0.63, "quadrupole_coupling_mm_per_s": -1.04, "Vzz_1e21_V_per_m2": 2.38, "asymmetry": 0.42, "Vzz_axis": "at 47° to its shortest bond (to Sn)"}}}, "structure": {"cell": {"a": 7.449, "b": 4.258, "c": 7.585, "beta": 109.12}, "sites": [["Sn", "2m", 0.2658, 0, 0.7732], ["Sn", "2n", 0.2542, 0.5, 0.2307], ["Sb", "1a", 0, 0, 0], ["As", "1e", 0.5, 0.5, 0], ["Te", "1f", 0, 0.5, 0.5], ["Te", "1g", 0.5, 0, 0.5]], "relaxed_in": "r²SCAN+rVV10", "starting_structure": "a calculated one from the Alexandria database"}, "ground_state": {"method": "r²SCAN+rVV10", "program": "dft", "energy_above_hull_meV_per_atom": 45, "magnetic_order": "none"}, "notes_on_the_results": {"notes": ["At Sb, a coarser mesh of k-points changes the quadrupole coupling by 0.24 mm/s.", "By Löwdin's projections, Sb's valence shell holds 1.61 s and 3.42 p electrons, of which the p orbital along the axis of Vzz holds 1.12 electrons, and the two across it 1.15 each on average. These counts move charge from anions to cations, so they compare only between sites with like neighbours, and to about 0.03 electron. In our tests an imbalance of under 0.2 electron followed the gradient poorly. In a few test crystals an s electron was worth about −19 mm/s of shift, and a p electron +1."]}, "run_times": {"this_property": ["r²SCAN+rVV10 single point with electric field gradients, 2 runs (8 atoms): 23 s (864 k-points) and 34 s (1,760 k-points) on 16 vCPUs (AMD EPYC).", "r²SCAN+rVV10 single point (8 atoms, 384 k-points): 18 s on 16 vCPUs (AMD EPYC).", "Together these used 20 vCPU-minutes."]}}